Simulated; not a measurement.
{"series": "Ions by the loss of Cl from CFClIₙ, in the gas", "what_changes": "the number of I ligands, n", "about": "These values are gathered from the members' own records, and the series may have further members that aren't given here. A pair of members is compared in the methods that have both. The methods disagree on it if two put it in opposite orders, each by more than any stated margin, and it's otherwise too close to tell if one is within that margin. Signs are counted likewise. A percentage is null where the mean size is within the margin. Agreement between methods doesn't show that they're right.", "quantities": [{"quantity": "the threshold at 0 K of dissociative attachment, with the electron on what is lost, in eV", "methods_and_checks": ["A threshold is the least energy that an electron has to bring for the parts at rest, with no barrier or resonance calculated, and a negative one means that the step gives out energy. Single points in PySCF, in a triple-zeta basis with diffuse functions (quadruple zeta for CCSD(T)), on ωB97X-D3(BJ) structures, with a shared spin–orbit shift and, unless the value is vertical, zero-point energy. A member may never have been made. Each ion has the lowest form that any start reached. Other isomers weren't searched for, and may lie lower. Thresholds of attachment aren't checked against measurements."], "members": [{"member": "e⁻ + CFCl → CF + Cl⁻", "ωB97M-V": -0.12, "PBE0-D3(BJ)": -0.06, "r²SCAN-D4": -0.08, "B2GP-PLYP-D3(BJ)": -0.23, "CCSD(T)": -0.15}, {"member": "e⁻ + CFClI → CFI + Cl⁻", "ωB97M-V": -0.87, "PBE0-D3(BJ)": -0.56, "r²SCAN-D4": -0.65, "B2GP-PLYP-D3(BJ)": -0.76, "CCSD(T)": -0.9}, {"member": "e⁻ + CFClI2 → CFI2 + Cl⁻", "ωB97M-V": -0.42, "PBE0-D3(BJ)": -0.49, "r²SCAN-D4": -0.63, "B2GP-PLYP-D3(BJ)": -0.46, "CCSD(T)": -0.44}], "agreement": {"margin": 0.05, "all methods": {"on_each_member's_sign": {"agree": 3, "disagree": 0}, "on_each_pair's_order": {"agree": 2, "disagree": 0, "too_close_to_tell": 1}}, "PBE0-D3(BJ) against ωB97M-V": {"on_each_member's_sign": {"agree": 3, "disagree": 0}, "on_each_pair's_order": {"agree": 3, "disagree": 0}, "mean_difference": 0.1, "mean_absolute_difference_as_percent_of_the_mean_size": 31.2, "mean_absolute_difference_in_changes_between_members_as_percent_of_their_mean_size": 50.7}, "r²SCAN-D4 against ωB97M-V": {"on_each_member's_sign": {"agree": 3, "disagree": 0}, "on_each_pair's_order": {"agree": 2, "disagree": 0, "too_close_to_tell": 1}, "mean_difference": 0.0167, "mean_absolute_difference_as_percent_of_the_mean_size": 33.3, "mean_absolute_difference_in_changes_between_members_as_percent_of_their_mean_size": 57.3}, "B2GP-PLYP-D3(BJ) against ωB97M-V": {"on_each_member's_sign": {"agree": 3, "disagree": 0}, "on_each_pair's_order": {"agree": 3, "disagree": 0}, "mean_difference": -0.0133, "mean_absolute_difference_as_percent_of_the_mean_size": 18.4, "mean_absolute_difference_in_changes_between_members_as_percent_of_their_mean_size": 29.3}, "CCSD(T) against ωB97M-V": {"on_each_member's_sign": {"agree": 3, "disagree": 0}, "on_each_pair's_order": {"agree": 3, "disagree": 0}, "mean_difference": -0.0267, "mean_absolute_difference_as_percent_of_the_mean_size": 5.7, "mean_absolute_difference_in_changes_between_members_as_percent_of_their_mean_size": 1.3}}}, {"quantity": "the threshold at 0 K of dissociative ionisation, in eV", "methods_and_checks": ["A threshold is the least energy that an electron has to bring for the parts at rest, with no barrier or resonance calculated, and a negative one means that the step gives out energy. Single points in PySCF, in a triple-zeta basis with diffuse functions (quadruple zeta for CCSD(T)), on ωB97X-D3(BJ) structures, with a shared spin–orbit shift and, unless the value is vertical, zero-point energy. A member may never have been made. Each ion has the lowest form that any start reached. Other isomers weren't searched for, and may lie lower. The check that follows covers only the members that are marked as within it. On 16 measured thresholds of dissociative ionisation (of halomethanes, three hydrides and three carbonyls), ωB97M-V is off by a mean of 0.25 eV (2.1%), which passes the limit of 3% that was set beforehand, as do its trends."], "members": [{"member": "e⁻ + CFCl → CF⁺ + Cl + 2 e⁻", "note": "It's within the check.", "ωB97M-V": 12.57, "PBE0-D3(BJ)": 12.85, "r²SCAN-D4": 12.94, "B2GP-PLYP-D3(BJ)": 12.51, "CCSD(T)": 12.44}, {"member": "e⁻ + CFClI → CFI⁺ + Cl + 2 e⁻", "ωB97M-V": 12.04, "PBE0-D3(BJ)": 12.11, "r²SCAN-D4": 12.04, "B2GP-PLYP-D3(BJ)": 11.93, "CCSD(T)": 11.93}, {"member": "e⁻ + CFClI2 → CFI2⁺ + Cl + 2 e⁻", "note": "It's within the check.", "ωB97M-V": 10.82, "PBE0-D3(BJ)": 10.73, "r²SCAN-D4": 10.63, "B2GP-PLYP-D3(BJ)": 10.65, "CCSD(T)": 10.73}], "agreement": {"margin": 0.05, "all methods": {"on_each_member's_sign": {"agree": 3, "disagree": 0}, "on_each_pair's_order": {"agree": 3, "disagree": 0}}, "PBE0-D3(BJ) against ωB97M-V": {"on_each_member's_sign": {"agree": 3, "disagree": 0}, "on_each_pair's_order": {"agree": 3, "disagree": 0}, "mean_difference": 0.0867, "mean_absolute_difference_as_percent_of_the_mean_size": 1.2, "mean_absolute_difference_in_changes_between_members_as_percent_of_their_mean_size": 21.1}, "r²SCAN-D4 against ωB97M-V": {"on_each_member's_sign": {"agree": 3, "disagree": 0}, "on_each_pair's_order": {"agree": 3, "disagree": 0}, "mean_difference": 0.06, "mean_absolute_difference_as_percent_of_the_mean_size": 1.6, "mean_absolute_difference_in_changes_between_members_as_percent_of_their_mean_size": 32.0}, "B2GP-PLYP-D3(BJ) against ωB97M-V": {"on_each_member's_sign": {"agree": 3, "disagree": 0}, "on_each_pair's_order": {"agree": 3, "disagree": 0}, "mean_difference": -0.113, "mean_absolute_difference_as_percent_of_the_mean_size": 1.0, "mean_absolute_difference_in_changes_between_members_as_percent_of_their_mean_size": 6.3}, "CCSD(T) against ωB97M-V": {"on_each_member's_sign": {"agree": 3, "disagree": 0}, "on_each_pair's_order": {"agree": 3, "disagree": 0}, "mean_difference": -0.11, "mean_absolute_difference_as_percent_of_the_mean_size": 0.9, "mean_absolute_difference_in_changes_between_members_as_percent_of_their_mean_size": 2.3}}}, {"quantity": "the threshold at 0 K of dissociative attachment, with the electron on what remains, in eV", "methods_and_checks": ["A threshold is the least energy that an electron has to bring for the parts at rest, with no barrier or resonance calculated, and a negative one means that the step gives out energy. Single points in PySCF, in a triple-zeta basis with diffuse functions (quadruple zeta for CCSD(T)), on ωB97X-D3(BJ) structures, with a shared spin–orbit shift and, unless the value is vertical, zero-point energy. A member may never have been made. Each ion has the lowest form that any start reached. Other isomers weren't searched for, and may lie lower. Thresholds of attachment aren't checked against measurements."], "members": [{"member": "e⁻ + CFCl → CF⁻ + Cl", "ωB97M-V": 3.01, "PBE0-D3(BJ)": 2.88, "r²SCAN-D4": 2.8, "B2GP-PLYP-D3(BJ)": 2.83, "CCSD(T)": 2.95}, {"member": "e⁻ + CFClI → CFI⁻ + Cl", "ωB97M-V": 1.13, "PBE0-D3(BJ)": 1.27, "r²SCAN-D4": 1.17, "B2GP-PLYP-D3(BJ)": 1.12, "CCSD(T)": 1.08}, {"member": "e⁻ + CFClI2 → CFI2⁻ + Cl", "ωB97M-V": 0.7, "PBE0-D3(BJ)": 0.67, "r²SCAN-D4": 0.47, "B2GP-PLYP-D3(BJ)": 0.64, "CCSD(T)": 0.58}], "agreement": {"margin": 0.05, "all methods": {"on_each_member's_sign": {"agree": 3, "disagree": 0}, "on_each_pair's_order": {"agree": 3, "disagree": 0}}, "PBE0-D3(BJ) against ωB97M-V": {"on_each_member's_sign": {"agree": 3, "disagree": 0}, "on_each_pair's_order": {"agree": 3, "disagree": 0}, "mean_difference": -0.00667, "mean_absolute_difference_as_percent_of_the_mean_size": 6.2, "mean_absolute_difference_in_changes_between_members_as_percent_of_their_mean_size": 11.7}, "r²SCAN-D4 against ωB97M-V": {"on_each_member's_sign": {"agree": 3, "disagree": 0}, "on_each_pair's_order": {"agree": 3, "disagree": 0}, "mean_difference": -0.133, "mean_absolute_difference_as_percent_of_the_mean_size": 9.9, "mean_absolute_difference_in_changes_between_members_as_percent_of_their_mean_size": 11.7}, "B2GP-PLYP-D3(BJ) against ωB97M-V": {"on_each_member's_sign": {"agree": 3, "disagree": 0}, "on_each_pair's_order": {"agree": 3, "disagree": 0}, "mean_difference": -0.0833, "mean_absolute_difference_as_percent_of_the_mean_size": 5.2, "mean_absolute_difference_in_changes_between_members_as_percent_of_their_mean_size": 7.4}, "CCSD(T) against ωB97M-V": {"on_each_member's_sign": {"agree": 3, "disagree": 0}, "on_each_pair's_order": {"agree": 3, "disagree": 0}, "mean_difference": -0.0767, "mean_absolute_difference_as_percent_of_the_mean_size": 4.8, "mean_absolute_difference_in_changes_between_members_as_percent_of_their_mean_size": 3.0}}}]}